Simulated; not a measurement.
{"formula": "Al2WO6", "space_group": "P4_2/mnm", "property": "core-level binding energy in X-ray photoemission", "of": {"line": "W 4f7/2"}, "method": {"name": "HSE06 without the valence electrons' spin–orbit coupling, with a core electron taken out of one atom in a supercell of 72 atoms, and the valence electrons relaxed (ΔSCF)", "program": "dft", "known_error": "In our tests without moments, this calculation in HSE06 put 15 measured lines of elements past Ti too low by 0.4 to 2.8 eV, so only differences between one element's crystals should be set against measurements."}, "notes": ["The hole leaves the supercell charged. The DFT code adds 0.52 eV for its periodic images, with the electrons' permittivity of 4.3 to 4.8 that it gives in r²SCAN.", "Counted from the valence band's top, an energy tells as much of that top as of the atom's charge, and a spectrum that is counted from the Fermi level would lie higher.", "The energies are the calculation's own, with no measured line to set their scale. In the supercell, the DFT code's search for a lower state of the electrons was off. Satellites, vibrations and surfaces are left out.", "The remaining notes are on the crystal's structure and ground state.", "The gap in r²SCAN is typically 20 to 30% too narrow, by our tests."], "values": {"binding_energy_from_the_valence_band_top_eV": 33.46, "counted_from": "the valence band's top"}, "structure": {"cell": {"a": 4.486, "c": 8.604}, "sites": [["Al", "4e", 0, 0, 0.3359], ["W", "2a", 0, 0, 0], ["O", "4f", 0.3048, 0.3048, 0], ["O", "8j", 0.3017, 0.3017, 0.3338]], "relaxed_in": "r²SCAN", "starting_structure": "a calculated one from the Alexandria database"}, "ground_state": {"method": "r²SCAN", "program": "dft", "energy_above_hull_meV_per_atom": 13, "magnetic_order": "none"}, "notes_on_the_results": {"notes": ["The same calculation in plain r²SCAN gives 34.38 eV. Part of that difference is the core's own, and alike in all of the element's crystals."]}, "run_times": {"this_property": ["HSE06 single point (18 atoms, 36 k-points): 11 s on 16 vCPUs (AMD EPYC).", "r²SCAN DFPT permittivity and Born charges with their ground state (18 atoms, 100 k-points, further k-points of its own for the field's response): 19 s on 16 vCPUs (AMD EPYC).", "pydefect, image-charge correction: 1 s on 4 vCPUs (AMD EPYC).", "HSE06 ΔSCF core-level binding energy from a ground state and a spin-polarised core-hole run (72 atoms, 9 k-points): 6.5 min on 16 vCPUs (AMD EPYC).", "r²SCAN single point (18 atoms, 36 k-points): 6 s on 4 vCPUs (AMD EPYC).", "r²SCAN ΔSCF core-level binding energy from a ground state and a spin-polarised core-hole run (72 atoms, 9 k-points): 73 s on 16 vCPUs (Intel Xeon).", "Together these used 2.2 vCPU-hours."]}}